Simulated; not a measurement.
{"formula": "La5Ir2In", "space_group": "I4/mcm", "property": "electric field gradients and quadrupole couplings", "method": {"name": "r²SCAN", "program": "dft", "known_error": "These runs use the DFT code's usual PAW data, as the ground state did."}, "notes": ["The gradients are for atoms at rest. Vzz is the tensor's principal value of largest size. A coupling is the size of eQVzz/h, for the isotope's tabulated quadrupole moment Q (Stone, IAEA, INDC(NDS)-0833, 2021). A site's number counts its element's sites in the structure's order.", "Spin–orbit coupling is left out, which can move the gradients at and beside Ir and In. In our tests it moved some heavy elements' by next to nothing, and Bi's in Bi₂Se₃ by over half.", "The gradients are those of the magnetic state, whose order, uneven filling of the orbitals or slight distortion can give a site a gradient or an asymmetry that the structure's symmetry forbids. Where it makes a site's atoms differ, the largest is given. An NQR line leaves out the hyperfine field of that order, which would split it."], "caution": "Some of these results are doubtful; see the notes after them.", "values": {"sites": {"La1": {"Vzz_1e21_V_per_m2": 1.53, "asymmetry": 0.0, "isotope": "139La", "quadrupole_coupling_size_MHz": 7.62, "highest_NQR_line_MHz": 1.63}, "La2": {"Vzz_1e21_V_per_m2": 5.6, "asymmetry": 0.47, "isotope": "139La", "quadrupole_coupling_size_MHz": 27.9, "highest_NQR_line_MHz": 5.85}, "Ir": {"Vzz_1e21_V_per_m2": 8.74, "asymmetry": 0.67, "Vzz_axis": "along c", "isotope": "191Ir", "quadrupole_coupling_size_MHz": 173, "highest_NQR_line_MHz": 92.5}, "In": {"Vzz_1e21_V_per_m2": -6.27, "asymmetry": 0.0, "isotope": "115In", "quadrupole_coupling_size_MHz": 117, "highest_NQR_line_MHz": 19.5}}}, "structure": {"cell": {"a": 8.115, "c": 14.409}, "sites": [["La", "4c", 0, 0, 0], ["La", "16l", 0.1615, 0.6615, 0.1303], ["Ir", "8h", 0.3604, 0.8604, 0], ["In", "4a", 0, 0, 0.25]], "relaxed_in": "r²SCAN", "starting_structure": "a guess, made by putting other elements into another crystal's structure, and relaxing or resizing it with learned potentials"}, "ground_state": {"method": "r²SCAN", "program": "dft", "energy_above_hull_meV_per_atom": 0, "magnetic_order": "ferromagnetic"}, "notes_on_the_results": {"notes": ["By Löwdin's projections in the DFT code, Ir's d orbitals hold 8.06 electrons, and dxy + dx²−y² − (dxz + dyz)/2 − dz² is −0.03, with z along the axis of Vzz. These counts move charge from anions to cations, so they compare only between sites with like neighbours, and to about 0.03 electron. A positive imbalance makes Vzz more positive, but uneven p orbitals, which aren't counted, often outweigh it.", "The gradient at Ir is less sure than the known error says.", "At La1, La2 and In, a coarser mesh of k-points may change the gradient by up to a quarter, or by 0.04 × 10²¹ V/m² where it is small.", "The remaining notes are on the crystal's structure and ground state.", "DFT often gives a metal weak moments that the real one lacks, so this one's may not be real."]}, "run_times": {"this_property": ["r²SCAN single point with electric field gradients (16 atoms, 432 k-points, spin-polarised): 86 s on 16 vCPUs (AMD EPYC).", "r²SCAN single point with electric field gradients on a coarser k-mesh as a check (16 atoms, 200 k-points, spin-polarised): 2.1 min on 4 vCPUs (Intel Xeon).", "r²SCAN single point (16 atoms, 200 k-points, spin-polarised): 81 s on 16 vCPUs (AMD EPYC).", "Together these used 53 vCPU-minutes."]}}